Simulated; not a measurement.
{"material": "amorphous Ge₂₈S₇₂", "family": "selector and phase-change alloys", "design": {"base": "S", "second": "Ge", "second_percent": 28, "third": null, "third_percent": 0, "fourth": null, "fourth_percent": 0}, "nominal_atomic_percent": {"Ge": 28.0, "S": 72.0}, "method": "One cell of this glass, which learned potentials quenched from the melt and DFT then relaxed. One cell's values scatter about the glass's. The melts were cooled under a load, which was chosen to bring six trial glasses near their measured densities. So fast a quench leaves more disorder than a real glass has, and the composition may really crystallise or unmix. VASP then calculated the cells in r²SCAN+rVV10 at one k-point, without spin. A cell counts as relaxed if no force is over 0.15 eV/Å. A learned potential proposes how the ions follow a strain or a field, and directions in which it slides are pinned. That can leave one cell's modulus a fifth too high. The moduli are Voigt's averages, an upper bound. Neighbours are counted within 0.4 Å of the sum of their covalent radii but not across four-membered rings, and their means are over the atoms. The mean bond length averages each kind of bond's median. The formation energy is from the elements' crystals and molecules, whose runs had their own cutoff and k-meshes, with no correction. The electrons' responses are plain r²SCAN's. The spectrum is of independent electrons on a finer mesh, with the empty bands raised by HSE06's shift. Tauc's line is fitted where α is 100,000 to 400,000 per cm. The index is at 1550 nm, from that spectrum alone. The index leaves out the defects' absorption, below the Tauc gap or under 0.25 eV in r²SCAN. A nearly gapless cell's index can be a fifth from the others'.", "check_against_measurements": {"summary": "Against measurements on chalcogenide films and glasses, this method's mean error, and its root-mean-square error in a change, were: density 3% low and 4% (32 cases, and 1 with no value); Young's modulus 14% low and 20% (32 cases); index 7% high and 11% (18 cases); dielectric constant κ 4% high and 24% (8 cases, and 2 with no value); Tauc gap 22% low and 29% (27 cases). Over amorphous materials of all sorts, they were 1% high and 2% for 50 bond lengths, and 1% high and 13% for 53 coordination numbers. Between like materials the Tauc gap did no better than predicting no change. There were too few cases to judge dielectric constant κ. No formation energy or thermal conductivity was compared.", "properties": {"density": {"bar": "met", "least_change_taken_as_resolved": "10%"}, "Young's modulus": {"bar": "missed, with an error in a change of 20%, against a bar of 13% and 44% for predicting no change", "least_change_taken_as_resolved": "22%"}, "refractive index": {"bar": "missed, with an error in a change of 11%, against a bar of 3.5% and 22% for predicting no change", "least_change_taken_as_resolved": "13%"}, "mean bond length": {"bar": "missed, with an error in a change of 2.7% among films, against a bar of 2% and 22% for predicting no change", "least_change_taken_as_resolved": "4%"}, "mean coordination number": {"bar": "missed, with an error in a change of 13% (15% among films), against a bar of 10% and 69% for predicting no change", "least_change_taken_as_resolved": "17%"}}, "failed": {"Tauc gap, between like materials": "an error in a change of 29%, against a bar of 9% and 24% for predicting no change"}}, "atoms_in_the_cell": {"Ge": 28, "S": 72}, "density_g_per_cm3": 2.604, "youngs_modulus_gpa": 15.14, "mean_coordination": 2.56, "mean_bond_length_angstrom": 2.213, "formation_energy_ev_per_atom": -0.234, "static_dielectric_constant": 7.253, "refractive_index": 2.084, "tauc_gap_ev": 2.013, "bulk_modulus_gpa": 12.056, "shear_modulus_gpa": 5.865, "electronic_dielectric_constant": 4.4, "hse06_gap_between_levels_at_gamma_ev": 1.629, "failures": [], "structure_from_the_learned_potential": {"cubic_cell_side_angstrom": 13.996, "positions_angstrom": {"Ge": [[13.466, 3.22, 13.593], [7.082, 1.275, 4.71], [1.788, 4.222, 7.318], [1.638, 5.868, 0.637], [7.466, 5.36, 7.416], [9.841, 8.729, 12.035], [10.017, 1.83, 12.939], [12.551, 6.503, 13.323], [9.005, 0.195, 10.101], [2.642, 1.472, 12.782], [4.131, 1.611, 6.122], [3.304, 12.264, 7.348], [4.372, 3.998, 13.705], [2.628, 12.875, 10.677], [9.053, 3.597, 9.808], [13.122, 13.111, 2.616], [13.504, 5.416, 5.006], [11.577, 7.188, 2.599], [12.733, 1.83, 4.775], [3.743, 8.864, 7.082], [6.661, 9.28, 13.193], [8.488, 10.757, 10.617], [4.989, 6.793, 1.211], [10.013, 0.245, 3.551], [1.824, 11.353, 1.8], [1.504, 10.092, 9.249], [4.626, 10.594, 1.732], [0.686, 7.354, 7.633]], "S": [[6.289, 7.824, 2.692], [2.876, 9.961, 0.449], [6.757, 7.525, 7.546], [2.853, 13.824, 5.816], [1.628, 4.685, 5.15], [5.054, 7.236, 6.374], [3.546, 2.58, 11.035], [1.834, 8.331, 6.018], [11.063, 5.904, 0.85], [9.864, 6.666, 3.974], [5.402, 1.23, 3.239], [3.444, 9.004, 9.284], [4.365, 12.673, 9.278], [0.193, 1.586, 6.522], [10.979, 12.949, 2.021], [2.99, 6.589, 2.246], [10.45, 5.183, 9.095], [4.555, 10.779, 6.267], [13.794, 8.7, 9.154], [7.05, 0.659, 11.087], [11.399, 9.417, 2.268], [10.667, 0.179, 11.607], [8.371, 3.105, 4.469], [6.519, 4.496, 5.706], [1.706, 0.591, 9.525], [7.046, 4.425, 9.419], [11.234, 0.353, 5.427], [0.421, 1.399, 12.73], [4.975, 9.191, 3.466], [6.17, 0.983, 6.726], [8.106, 13.344, 4.216], [9.408, 1.743, 8.569], [13.639, 0.385, 9.385], [8.209, 1.15, 0.161], [2.824, 5.365, 12.836], [0.347, 7.591, 0.058], [11.603, 2.276, 0.445], [13.661, 6.907, 3.373], [8.871, 12.247, 9.004], [13.631, 3.183, 7.614], [13.118, 4.761, 12.038], [1.873, 5.837, 8.793], [9.406, 9.538, 2.805], [5.95, 4.807, 1.004], [0.443, 4.12, 1.397], [3.583, 3.046, 7.759], [4.159, 2.613, 4.126], [1.316, 11.156, 11.176], [4.915, 7.88, 13.211], [9.722, 5.268, 7.176], [6.369, 10.453, 11.28], [3.43, 2.247, 0.693], [11.927, 3.899, 4.548], [9.487, 8.597, 4.618], [0.664, 10.232, 3.351], [13.06, 2.246, 9.635], [1.215, 11.555, 7.612], [9.38, 3.75, 12.0], [0.26, 12.561, 0.79], [3.644, 12.399, 2.597], [12.814, 6.459, 6.843], [3.37, 13.369, 12.704], [13.813, 11.825, 4.335], [5.319, 3.173, 11.899], [8.376, 7.824, 13.426], [11.893, 7.971, 11.811], [7.38, 13.748, 12.89], [13.87, 1.203, 2.995], [9.181, 8.771, 9.898], [9.57, 2.286, 2.854], [9.821, 10.934, 12.402], [6.594, 10.899, 0.76]]}}, "structure_relaxed_by_dft": {"cubic_cell_side_angstrom": 14.042, "positions_angstrom": {"Ge": [[13.526, 3.219, 13.637], [7.124, 1.34, 4.692], [1.835, 4.253, 7.341], [1.606, 5.886, 0.654], [7.514, 5.409, 7.483], [9.837, 8.731, 12.089], [10.071, 1.805, 12.985], [12.555, 6.49, 13.376], [8.972, 0.2, 10.149], [2.67, 1.487, 12.8], [4.158, 1.633, 6.113], [3.343, 12.304, 7.354], [4.358, 4.012, 13.781], [2.683, 12.934, 10.695], [9.101, 3.605, 9.846], [13.147, 13.153, 2.601], [13.546, 5.441, 5.038], [11.63, 7.167, 2.617], [12.778, 1.833, 4.758], [3.776, 8.882, 7.104], [6.663, 9.287, 13.256], [8.477, 10.796, 10.693], [4.944, 6.831, 1.232], [10.048, 0.264, 3.564], [1.838, 11.415, 1.794], [1.542, 10.135, 9.269], [4.638, 10.635, 1.734], [0.697, 7.396, 7.654]], "S": [[6.262, 7.867, 2.696], [2.888, 10.003, 0.442], [6.757, 7.571, 7.63], [2.894, 13.87, 5.823], [1.636, 4.732, 5.182], [5.076, 7.229, 6.439], [3.599, 2.608, 11.07], [1.846, 8.388, 6.042], [11.079, 5.874, 0.865], [9.915, 6.603, 3.976], [5.43, 1.296, 3.221], [3.484, 9.051, 9.315], [4.411, 12.725, 9.29], [0.248, 1.63, 6.463], [10.993, 12.985, 2.025], [2.947, 6.628, 2.271], [10.54, 5.156, 9.138], [4.591, 10.803, 6.29], [13.87, 8.74, 9.201], [7.019, 0.629, 11.145], [11.44, 9.392, 2.317], [10.669, 0.155, 11.628], [8.417, 3.151, 4.498], [6.606, 4.556, 5.748], [1.734, 0.618, 9.568], [7.094, 4.465, 9.489], [11.311, 0.331, 5.43], [0.443, 1.427, 12.708], [4.951, 9.228, 3.477], [6.211, 1.054, 6.727], [8.124, 13.422, 4.22], [9.406, 1.733, 8.605], [13.719, 0.412, 9.386], [8.259, 1.145, 0.166], [2.811, 5.39, 12.91], [0.303, 7.601, 0.058], [11.688, 2.216, 0.432], [13.731, 6.921, 3.389], [8.853, 12.281, 9.071], [13.716, 3.193, 7.588], [13.154, 4.758, 12.08], [1.872, 5.865, 8.824], [9.416, 9.463, 2.766], [5.897, 4.82, 1.089], [0.42, 4.13, 1.416], [3.602, 3.05, 7.784], [4.167, 2.647, 4.119], [1.362, 11.22, 11.193], [4.9, 7.892, 13.264], [9.775, 5.333, 7.235], [6.349, 10.469, 11.348], [3.4, 2.242, 0.7], [11.974, 3.915, 4.572], [9.415, 8.53, 4.566], [0.668, 10.294, 3.339], [13.139, 2.261, 9.603], [1.247, 11.599, 7.624], [9.401, 3.724, 12.06], [0.281, 12.649, 0.781], [3.659, 12.461, 2.585], [12.857, 6.525, 6.863], [3.409, 13.424, 12.734], [13.877, 11.89, 4.324], [5.342, 3.23, 11.973], [8.371, 7.821, 13.486], [11.867, 7.916, 11.823], [7.444, 13.785, 12.948], [13.908, 1.2, 2.97], [9.174, 8.809, 9.948], [9.663, 2.308, 2.867], [9.801, 10.942, 12.497], [6.63, 10.904, 0.785]]}}, "run_times": ["melt and quench on a learned NEP in LAMMPS, and an anneal on PET-MAD-S 1.6, 6 runs (100 atoms): 797 to 855 s each on 4 vCPUs (Intel Xeon).", "r²SCAN+rVV10 relaxation in VASP, 6 runs (100 atoms): 388 to 2,628 s each on 16 vCPUs (AMD EPYC, Intel Xeon).", "r²SCAN response to a field in VASP, 4 runs (100 atoms): 1,295 to 2,359 s each on 16 vCPUs (AMD EPYC, Intel Xeon).", "r²SCAN+rVV10 force constants in VASP, 4 runs (100 atoms): 605 to 999 s each on 16 vCPUs (AMD EPYC, Intel Xeon).", "r²SCAN+rVV10 elastic constants in VASP, 6 runs (100 atoms): 719 to 1,382 s each on 16 vCPUs (AMD EPYC, Intel Xeon).", "HSE06 levels in VASP, 4 runs (100 atoms): 174 to 309 s each on 16 vCPUs (AMD EPYC, Intel Xeon).", "r²SCAN optical spectrum in VASP, 4 runs (100 atoms): 606 to 747 s each on 16 vCPUs (AMD EPYC)."]}